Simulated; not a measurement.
{"formula": "In2BiTe", "space_group": "R-3m", "property": "electron–phonon coupling and superconductivity", "method": {"name": "Harmonic phonons and their coupling to the electrons by linear response in PBEsol, with spin–orbit coupling, and then the isotropic Eliashberg equations, with an assumed μ* of 0.13, the conventional value (arXiv:cond-mat/9604124), which we take at the phonons' root mean square energy", "program": "dft", "known_error": "In our tests on 11 heavy superconductors it gave 0.4 to 3.4 times the measured transition temperatures, and typically 0.8 times."}, "notes": ["The mesh of phonons stands for a supercell 12 Å wide. The electrons' smearing of 0.4 eV, with which the phonons were calculated, can hide a weak charge-density wave. For the sums over the Fermi surface, the phonons and their coupling were interpolated onto a much denser mesh.", "Our own script gets the gap at 0 K, which is Δ and not 2Δ, from the isotropic transition by Mitrović's fit, the coherence length from that gap, and the penetration depth from λ and the plasma energy, as means over directions for a crystal without defects.", "It's in PBEsol since we don't run r²SCAN's linear response with spin–orbit coupling."], "caution": "Some of these results are doubtful; see the notes after them.", "values": {"electron_phonon_coupling_lambda": 0.81, "lambda_by_the_element_that_moves": {"In": 0.38, "Bi": 0.25, "Te": 0.18}, "three_lowest_branches_share_of_lambda_percent": 45, "most_strongly_coupled_share_of_the_zone_that_gives_half_of_lambda_percent": 44, "superconducting_temperature_K": 2.7, "superconducting_temperature_at_other_mu_star_K": {"0.10": 3.5, "0.16": 2.0}, "superconducting_temperature_anisotropic_K": 2.7, "superconducting_temperature_by_mcmillans_formula_K": 2.9, "superconducting_temperature_by_allen_and_dynes_formula_K": 3.1, "superconducting_gap_meV": 0.43, "gap_spread_percent": 17, "london_penetration_depth_nm": 47, "coherence_length_nm": 230, "sommerfeld_coefficient_with_phonon_enhancement_mJ_per_K2_per_mol_of_formula_units": 8.3, "states_of_both_spins_at_fermi_level_per_eV_per_atom": 0.49, "plasma_energy_eV": 5.6, "root_mean_square_fermi_speed_1e6_m_per_s": 0.86, "coupling_weighted_logarithmic_mean_phonon_energy_meV": 6.5, "coupling_weighted_root_mean_square_phonon_energy_meV": 8.6, "lambda_times_mean_square_phonon_energy_meV2": 60, "phonon_energy_below_which_half_of_lambda_lies_meV": 8.0, "highest_phonon_energy_meV": 14}, "structure": {"cell": {"a": 4.355, "c": 21.745}, "sites": [["In", "6c", 0, 0, 0.2514], ["Bi", "3a", 0, 0, 0], ["Te", "3b", 0, 0, 0.5]], "relaxed_in": "r²SCAN+rVV10", "starting_structure": "a calculated one from the Alexandria database"}, "ground_state": {"method": "r²SCAN+rVV10", "program": "dft", "energy_above_hull_meV_per_atom": 48, "magnetic_order": "none"}, "notes_on_the_results": {"notes": ["The values aren't for the structure given, but for the one to which it relaxes again in PBEsol without dispersion forces or spin–orbit coupling, where its volume is 1.1% smaller and its cell's proportions change by 3%.", "The density of states is averaged over much less than 0.1 eV, and a mean over that range differs from it.", "The anisotropic transition temperature is from equations that let the gap vary over the Fermi surface, and follow the density of states away from the Fermi level. At a quarter of that temperature, the middle 90% of the states at the Fermi level have gaps of 0.40 to 0.48 meV, a spread of 17% of their mean.", "With an eighth of the points on the mesh for the Fermi surface, λ comes out within 1%, and the transition within 0.1 K. The full mesh's density of states is within 3% of the converged one. The phonons' own mesh wasn't refined. At q = (0, 0, 1.5) and q = (0.5, 0, 0.5) in the reciprocal axes of the cell that is given, where a distortion would double the primitive cell, the phonons are merely interpolated, so an instability there could be missed."]}, "run_times": {"this_property": ["PBEsol single point (4 atoms, 108 k-points): 8 s on 4 vCPUs (Intel Xeon).", "PBEsol relaxation (4 atoms, 392 k-points, 5 steps): 17 s on 4 vCPUs (Intel Xeon).", "PBEsol relaxation (4 atoms, 2,048 k-points, 5 steps): 38 s on 16 vCPUs (Intel Xeon).", "PBEsol+SOC DFPT electron–phonon coupling with its ground state, Boltzmann resistivity and Eliashberg equations (4 atoms, 432 k-points, 16-point q-mesh, 8,192-point fine k- and q-mesh): 12 min on 60 vCPUs (Intel Xeon).", "Together these used 12 vCPU-hours."]}}